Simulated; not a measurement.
{"material": "amorphous Ga₀.₉Zr₀.₁O₁.₅₅ on monolayer WS₂", "family": "amorphous insulators on monolayer channels", "design": {"channel": "WS2", "host": "Ga", "guest": "Zr", "share": 0.1, "nitrogen": 0}, "what": "one periodic stack of amorphous Ga₀.₉Zr₀.₁O₁.₅₅ and monolayer WS₂, with two interfaces", "formula": "Ga46W12Zr5H8O83S24", "method": "A stack is periodic, with one perfect trigonal prismatic sheet of 12 formula units between the two faces of a film of the insulator. The film was melted and quenched alone by the learned potential PET-MAD, with every mass set to 25 u, and four hydrogens on each face, which extra anions balance (two H₂O in an oxide). Restraints kept it within 21 Å, the anions apart, and each hydrogen on an anion near its face. That potential, with D3's dispersion, laid the sheet on the film and set the stack's height. Then r²SCAN+rVV10 relaxed its atoms for up to about eight steps at Γ, and r²SCAN at one other k-point lined up the sheet and the film's middle by the potentials at their atoms. The insulator's edges are medians over 6 cells of the glass alone, which PET-MAD quenched and r²SCAN relaxed. They are from PBE0 with 1/ε∞ of exact exchange, in one snapshot of PET-MAD's zero-point and 300 K vibrations. The sheet is cut from the 2H crystal, as r²SCAN+rVV10 relaxes that. Its edges are the free sheet's in HSE06, each moved as spin–orbit coupling moves r²SCAN's. The code is our DFT code, but for the crystal, the spin–orbit shifts and the glass's ε∞, which are VASP's.", "check_against_measurements": {"summary": "This method failed its check, against 20 barriers for holes by photoemission on MoS₂ and WS₂ of one or more layers. A change of insulator was 1.31 eV off (root mean square), where 0.5 was allowed and predicting no change gives 1.28. The values were 1.0 eV off, and the worst, one each of TiO₂ and ZnO, 2.5 eV. Three changes of channel on silica were 0.95 eV off, against 0.57. Six conduction edges by internal photoemission were from 0.4 eV too low to 1.4 eV too high. These figures are from before hydrogen was tethered to the anions in the melt. The channel's gap, which the barrier for electrons subtracts, is unchecked, as are the density, the permittivity and the bonds.", "properties": {}}, "caveats": ["The barriers rest on the dipoles of the film's faces, which the potential and the assumed amount of hydrogen set, and the standard errors leave that out. The potential feels no long-range field, and nothing keeps a film unpolarised. So a stack's barriers are for the film's middle, between faces whose own can differ by 2 eV. An insulator that is grown on a sheet may meet it quite differently, and its screening of the sheet's gap isn't included.", "A stack has a gap if r²SCAN gives it over 0.3 eV at its one k-point. The others are averaged in, and the mean is unsound if they are the majority.", "By our own rule, a cell is partly crystallised if its cations' strongest Bragg peak is over half a perfect crystal's. Glassy ones have 0.15 to 0.4 of it, and some lie between.", "The hybrid's gaps of these glasses can miss those of real films by about 2 eV either way. Silica's is 9.9 eV against a measured 8.9 (Afanas'ev and Stesmans, 2000).", "The quick quench leaves defects in some films, such as molecules of water, or silicon with under four anions."], "this_stack": {"electron_barrier_ev": -0.495, "hole_barrier_ev": 3.328, "r2scan_gap_at_one_k_point_ev": 1.699}, "mean_of_all_stacks": {"electron_barrier_ev": -0.029, "hole_barrier_ev": 2.863, "percent_with_a_gap": 100.0}, "partly_crystallised": false, "strongest_bragg_peak_of_the_cations": 0.239, "closest_pair_across_without_hydrogen": {"atoms": "S–O", "angstrom": 3.0}, "hydrogens_on_no_anion": 0, "oxygens_with_two_or_more_hydrogens": 0, "quench_ps": 15.9, "structure_from_learned_potential": {"lattice_angstrom": [[10.97, 0.0, 0.0], [-5.485, 9.5, 0.0], [0.0, 0.0, 25.754]], "sites_fractional": [["W", 0.1701, 0.7038, 0.0491], ["S", 0.8358, 0.3692, 0.9883], ["S", 0.8368, 0.371, 0.1099], ["W", 0.3366, 0.0367, 0.0491], ["S", 0.0042, 0.7044, 0.9885], ["S", 0.003, 0.7054, 0.1084], ["W", 0.1696, 0.2033, 0.0484], ["S", 0.836, 0.8693, 0.988], ["S", 0.8368, 0.8699, 0.1095], ["W", 0.3363, 0.5362, 0.049], ["S", 0.0026, 0.203, 0.9879], ["S", 0.0029, 0.2027, 0.1094], ["W", 0.503, 0.8695, 0.0491], ["S", 0.1687, 0.5366, 0.9887], ["S", 0.1695, 0.5369, 0.1095], ["W", 0.5031, 0.3698, 0.0493], ["S", 0.171, 0.0367, 0.9878], ["S", 0.1695, 0.0375, 0.109], ["W", 0.6695, 0.703, 0.049], ["S", 0.3372, 0.3701, 0.9883], ["S", 0.3355, 0.3695, 0.1096], ["W", 0.8362, 0.0361, 0.0487], ["S", 0.5028, 0.703, 0.9886], ["S", 0.5024, 0.7026, 0.1098], ["W", 0.6702, 0.2035, 0.0493], ["S", 0.3366, 0.87, 0.9885], ["S", 0.336, 0.8699, 0.1097], ["W", 0.8366, 0.5363, 0.0486], ["S", 0.5037, 0.2039, 0.9889], ["S", 0.5029, 0.2029, 0.11], ["W", 0.0033, 0.8713, 0.0485], ["S", 0.6698, 0.5362, 0.9882], ["S", 0.6704, 0.5366, 0.1094], ["W", 0.0021, 0.3691, 0.049], ["S", 0.6692, 0.0366, 0.9883], ["S", 0.6699, 0.0365, 0.1096], ["O", 0.2288, 0.8638, 0.3249], ["O", 0.7752, 0.8232, 0.7425], ["Ga", 0.4691, 0.586, 0.3648], ["O", 0.3682, 0.9305, 0.4335], ["Ga", 0.2379, 0.9525, 0.5588], ["O", 0.7389, 0.057, 0.7386], ["O", 0.9169, 0.5718, 0.7698], ["O", 0.8859, 0.2252, 0.4646], ["O", 0.9633, 0.9299, 0.6194], ["Ga", 0.8973, 0.4228, 0.7312], ["O", 0.6535, 0.6738, 0.3377], ["O", 0.261, 0.577, 0.5938], ["O", 0.936, 0.771, 0.4854], ["Ga", 0.9957, 0.064, 0.3285], ["Ga", 0.4636, 0.8388, 0.4363], ["O", 0.6446, 0.9999, 0.443], ["Ga", 0.8814, 0.0204, 0.5899], ["O", 0.4877, 0.4921, 0.637], ["O", 0.5734, 0.1269, 0.357], ["Ga", 0.1515, 0.3699, 0.3305], ["Ga", 0.1023, 0.9712, 0.6679], ["Ga", 0.6055, 0.0191, 0.5978], ["O", 0.3024, 0.8022, 0.8564], ["O", 0.3266, 0.1342, 0.2998], ["O", 0.8799, 0.4609, 0.5168], ["O", 0.7067, 0.5405, 0.4596], ["O", 0.0175, 0.639, 0.4108], ["Ga", 0.8119, 0.4804, 0.5878], ["Ga", 0.6138, 0.1158, 0.721], ["Ga", 0.8269, 0.5606, 0.8321], ["Ga", 0.8627, 0.1433, 0.7934], ["O", 0.248, 0.986, 0.6299], ["O", 0.6157, 0.3441, 0.5845], ["O", 0.9992, 0.7858, 0.6868], ["Ga", 0.3753, 0.7243, 0.7401], ["O", 0.9105, 0.6227, 0.3175], ["Ga", 0.6307, 0.4232, 0.6976], ["Ga", 0.0981, 0.4708, 0.6334], ["O", 0.3497, 0.4431, 0.3202], ["Zr", 0.355, 0.0347, 0.3755], ["O", 0.9975, 0.1954, 0.5606], ["O", 0.7112, 0.3123, 0.7207], ["O", 0.1992, 0.918, 0.2071], ["Ga", 0.37, 0.5194, 0.4847], ["O", 0.6611, 0.3764, 0.8324], ["O", 0.7556, 0.6237, 0.2291], ["Ga", 0.8389, 0.7256, 0.64], ["O", 0.0194, 0.9193, 0.3054], ["Ga", 0.1736, 0.2136, 0.5429], ["O", 0.2545, 0.344, 0.7621], ["O", 0.8028, 0.6463, 0.571], ["O", 0.7011, 0.1557, 0.547], ["O", 0.6157, 0.2543, 0.4578], ["O", 0.8002, 0.3384, 0.2637], ["O", 0.3459, 0.5406, 0.8875], ["Ga", 0.8028, 0.0065, 0.4718], ["O", 0.1223, 0.34, 0.67], ["O", 0.7703, 0.1645, 0.8469], ["Zr", 0.304, 0.9523, 0.8118], ["O", 0.445, 0.3068, 0.509], ["O", 0.5726, 0.4957, 0.7495], ["Ga", 0.0607, 0.9483, 0.4633], ["O", 0.5121, 0.5764, 0.5369], ["Ga", 0.6258, 0.6661, 0.7783], ["Ga", 0.6913, 0.2887, 0.3201], ["O", 0.3454, 0.5643, 0.6963], ["O", 0.1803, 0.7759, 0.5404], ["O", 0.4958, 0.7206, 0.7954], ["O", 0.1321, 0.9418, 0.4014], ["Ga", 0.4069, 0.308, 0.3279], ["O", 0.9687, 0.3219, 0.7644], ["Ga", 0.3113, 0.7272, 0.5475], ["O", 0.4549, 0.2663, 0.6825], ["O", 0.1711, 0.1235, 0.7084], ["O", 0.5068, 0.083, 0.7791], ["O", 0.7872, 0.5355, 0.6585], ["O", 0.9245, 0.3939, 0.602], ["Ga", 0.1911, 0.964, 0.2723], ["Ga", 0.0778, 0.7206, 0.7366], ["Ga", 0.9556, 0.5111, 0.2683], ["O", 0.9774, 0.0606, 0.8006], ["Ga", 0.0058, 0.4846, 0.3789], ["Ga", 0.7149, 0.9103, 0.6939], ["O", 0.8177, 0.0111, 0.3478], ["O", 0.4859, 0.8314, 0.5812], ["Ga", 0.0703, 0.2596, 0.4362], ["Ga", 0.8918, 0.2924, 0.5359], ["O", 0.031, 0.62, 0.2122], ["Ga", 0.5314, 0.3721, 0.4448], ["O", 0.5165, 0.8248, 0.6907], ["O", 0.367, 0.6878, 0.4829], ["O", 0.0765, 0.8518, 0.7893], ["O", 0.7601, 0.0318, 0.6348], ["Ga", 0.706, 0.1835, 0.4191], ["O", 0.1206, 0.2105, 0.371], ["Zr", 0.7269, 0.7058, 0.507], ["Ga", 0.8985, 0.5896, 0.4677], ["O", 0.0507, 0.2205, 0.2791], ["Ga", 0.1719, 0.1577, 0.7807], ["O", 0.6023, 0.4012, 0.3163], ["Ga", 0.429, 0.1401, 0.6318], ["O", 0.2766, 0.8287, 0.7415], ["Ga", 0.6202, 0.184, 0.8373], ["Ga", 0.7319, 0.5899, 0.2977], ["O", 0.1333, 0.4343, 0.4022], ["Ga", 0.4815, 0.4066, 0.5723], ["O", 0.2698, 0.1116, 0.8228], ["O", 0.4073, 0.2435, 0.3948], ["Ga", 0.9168, 0.8656, 0.7919], ["Ga", 0.3354, 0.6582, 0.8425], ["O", 0.2945, 0.2677, 0.5985], ["O", 0.2204, 0.5887, 0.7834], ["O", 0.8212, 0.34, 0.3772], ["Ga", 0.5702, 0.2202, 0.526], ["O", 0.4958, 0.764, 0.3764], ["O", 0.9896, 0.0676, 0.4569], ["O", 0.9312, 0.57, 0.8867], ["O", 0.4629, 0.0795, 0.8782], ["O", 0.082, 0.4929, 0.3122], ["O", 0.4577, 0.5014, 0.4271], ["O", 0.775, 0.7, 0.8266], ["O", 0.164, 0.0439, 0.522], ["Zr", 0.3118, 0.3465, 0.6824], ["O", 0.6893, 0.76, 0.6455], ["O", 0.0638, 0.5459, 0.6951], ["Zr", 0.4751, 0.6723, 0.6336], ["O", 0.435, 0.0681, 0.5629], ["Ga", 0.1537, 0.4318, 0.7421], ["O", 0.728, 0.8165, 0.4411], ["Ga", 0.6982, 0.8425, 0.3722], ["O", 0.5451, 0.0769, 0.6554], ["O", 0.7765, 0.9093, 0.5345], ["O", 0.2063, 0.3474, 0.4917], ["Ga", 0.0485, 0.7836, 0.3559], ["H", 0.9733, 0.2235, 0.2623], ["H", 0.1563, 0.8155, 0.207], ["H", 0.6759, 0.5634, 0.2077], ["H", 0.956, 0.6362, 0.2007], ["H", 0.274, 0.5107, 0.9137], ["H", 0.0295, 0.6335, 0.8793], ["H", 0.5932, 0.3824, 0.8094], ["H", 0.472, 0.0112, 0.899]]}, "structure_after_r2scan": {"lattice_angstrom": [[10.97, 0.0, 0.0], [-5.485, 9.5, 0.0], [0.0, 0.0, 25.754]], "sites_fractional": [["W", 0.162, 0.7403, 0.0482], ["S", 0.8274, 0.4057, 0.9874], ["S", 0.8288, 0.4076, 0.1094], ["W", 0.3285, 0.074, 0.0488], ["S", 0.9955, 0.7415, 0.9874], ["S", 0.9948, 0.7405, 0.1086], ["W", 0.1611, 0.2396, 0.0489], ["S", 0.829, 0.9076, 0.9872], ["S", 0.8282, 0.907, 0.1093], ["W", 0.3286, 0.5739, 0.0482], ["S", 0.9955, 0.2404, 0.9875], ["S", 0.9944, 0.2405, 0.1096], ["W", 0.4954, 0.9071, 0.0482], ["S", 0.1617, 0.5736, 0.987], ["S", 0.1623, 0.5739, 0.109], ["W", 0.4954, 0.4068, 0.0486], ["S", 0.1623, 0.0742, 0.9876], ["S", 0.1616, 0.0737, 0.1097], ["W", 0.662, 0.7407, 0.048], ["S", 0.3276, 0.4049, 0.9885], ["S", 0.3286, 0.4074, 0.1096], ["W", 0.8285, 0.0738, 0.0484], ["S", 0.4952, 0.7407, 0.9871], ["S", 0.4954, 0.7404, 0.1091], ["W", 0.6617, 0.2405, 0.0488], ["S", 0.3283, 0.9076, 0.9877], ["S", 0.3292, 0.9065, 0.109], ["W", 0.8286, 0.5735, 0.0479], ["S", 0.4951, 0.2406, 0.9878], ["S", 0.4951, 0.2404, 0.1099], ["W", 0.9955, 0.9078, 0.0485], ["S", 0.6614, 0.5731, 0.987], ["S", 0.6621, 0.5741, 0.1088], ["W", 0.9951, 0.4072, 0.0483], ["S", 0.6622, 0.0745, 0.9875], ["S", 0.6617, 0.0734, 0.1094], ["O", 0.227, 0.8533, 0.3247], ["O", 0.7781, 0.8135, 0.7418], ["Ga", 0.4695, 0.576, 0.3646], ["O", 0.3698, 0.9212, 0.4339], ["Ga", 0.2396, 0.9424, 0.5593], ["O", 0.7428, 0.0482, 0.7378], ["O", 0.918, 0.5612, 0.7694], ["O", 0.8872, 0.2143, 0.4652], ["O", 0.9658, 0.9208, 0.6202], ["Ga", 0.9013, 0.4121, 0.7319], ["O", 0.6544, 0.6637, 0.3385], ["O", 0.263, 0.5677, 0.5941], ["O", 0.9368, 0.7611, 0.4852], ["Ga", 0.9937, 0.0535, 0.3297], ["Ga", 0.4639, 0.8285, 0.4368], ["O", 0.6446, 0.9894, 0.4437], ["Ga", 0.8846, 0.0113, 0.5902], ["O", 0.4864, 0.483, 0.6356], ["O", 0.5722, 0.1153, 0.3569], ["Ga", 0.1504, 0.3597, 0.3305], ["Ga", 0.105, 0.9613, 0.6686], ["Ga", 0.6074, 0.0097, 0.598], ["O", 0.3037, 0.792, 0.856], ["O", 0.3217, 0.123, 0.3015], ["O", 0.8807, 0.4498, 0.5169], ["O", 0.7077, 0.5304, 0.4608], ["O", 0.0172, 0.628, 0.4109], ["Ga", 0.8138, 0.4701, 0.5883], ["Ga", 0.6161, 0.1054, 0.7211], ["Ga", 0.8331, 0.5524, 0.833], ["Ga", 0.8666, 0.1326, 0.793], ["O", 0.2503, 0.9753, 0.6304], ["O", 0.618, 0.335, 0.5841], ["O", 0.0021, 0.7748, 0.6867], ["Ga", 0.3787, 0.7172, 0.74], ["O", 0.9099, 0.6108, 0.3186], ["Ga", 0.6355, 0.4128, 0.6994], ["Ga", 0.101, 0.4591, 0.6339], ["O", 0.3482, 0.4326, 0.3209], ["Zr", 0.3533, 0.0229, 0.3755], ["O", 0.0007, 0.1864, 0.5611], ["O", 0.715, 0.3021, 0.7215], ["O", 0.1867, 0.9165, 0.2068], ["Ga", 0.3726, 0.5094, 0.4846], ["O", 0.6682, 0.3672, 0.8345], ["O", 0.7595, 0.6164, 0.2308], ["Ga", 0.8406, 0.7155, 0.6406], ["O", 0.0148, 0.906, 0.3085], ["Ga", 0.1769, 0.2043, 0.5437], ["O", 0.2575, 0.3347, 0.7629], ["O", 0.807, 0.6373, 0.5714], ["O", 0.703, 0.1465, 0.5474], ["O", 0.6169, 0.244, 0.4577], ["O", 0.7967, 0.3328, 0.2633], ["O", 0.3698, 0.534, 0.8806], ["Ga", 0.8043, 0.997, 0.4717], ["O", 0.1285, 0.3303, 0.6699], ["O", 0.774, 0.1541, 0.8461], ["Zr", 0.3075, 0.9436, 0.8121], ["O", 0.4469, 0.2971, 0.5088], ["O", 0.5663, 0.4888, 0.7455], ["Ga", 0.0624, 0.9387, 0.4641], ["O", 0.5146, 0.5669, 0.5365], ["Ga", 0.6268, 0.6569, 0.7778], ["Ga", 0.6901, 0.2782, 0.3201], ["O", 0.3487, 0.5563, 0.6966], ["O", 0.1824, 0.7662, 0.5404], ["O", 0.5016, 0.718, 0.7941], ["O", 0.134, 0.9311, 0.4025], ["Ga", 0.4047, 0.2969, 0.329], ["O", 0.9734, 0.3115, 0.7642], ["Ga", 0.3129, 0.7168, 0.5477], ["O", 0.4595, 0.2583, 0.6826], ["O", 0.1757, 0.1142, 0.7087], ["O", 0.5102, 0.0741, 0.7793], ["O", 0.7881, 0.5248, 0.6586], ["O", 0.9278, 0.3846, 0.6022], ["Ga", 0.1863, 0.9543, 0.2731], ["Ga", 0.0806, 0.7108, 0.7372], ["Ga", 0.9548, 0.503, 0.2669], ["O", 0.9796, 0.0492, 0.8003], ["Ga", 0.004, 0.4739, 0.378], ["Ga", 0.7169, 0.9004, 0.6936], ["O", 0.8179, 0.0031, 0.351], ["O", 0.4879, 0.8224, 0.5808], ["Ga", 0.0711, 0.2504, 0.4368], ["Ga", 0.8935, 0.2825, 0.5363], ["O", 0.0301, 0.6184, 0.2126], ["Ga", 0.5333, 0.362, 0.4445], ["O", 0.5192, 0.8172, 0.69], ["O", 0.3682, 0.6771, 0.4832], ["O", 0.0791, 0.8424, 0.7889], ["O", 0.762, 0.0218, 0.6344], ["Ga", 0.7037, 0.171, 0.4184], ["O", 0.1191, 0.201, 0.3716], ["Zr", 0.729, 0.6967, 0.508], ["Ga", 0.9002, 0.5799, 0.4682], ["O", 0.0563, 0.207, 0.2797], ["Ga", 0.1742, 0.1477, 0.7811], ["O", 0.6006, 0.3908, 0.3184], ["Ga", 0.4302, 0.1309, 0.6319], ["O", 0.2797, 0.8209, 0.7415], ["Ga", 0.6235, 0.1726, 0.8382], ["Ga", 0.7318, 0.5782, 0.2988], ["O", 0.1316, 0.4244, 0.4022], ["Ga", 0.4833, 0.3966, 0.5721], ["O", 0.2736, 0.1029, 0.8228], ["O", 0.4059, 0.2314, 0.3957], ["Ga", 0.9186, 0.8544, 0.7915], ["Ga", 0.3414, 0.6518, 0.8425], ["O", 0.2987, 0.2538, 0.5989], ["O", 0.2246, 0.5809, 0.7834], ["O", 0.8205, 0.3271, 0.3769], ["Ga", 0.572, 0.2105, 0.5259], ["O", 0.4958, 0.7534, 0.377], ["O", 0.9913, 0.0574, 0.4571], ["O", 0.9448, 0.5676, 0.8856], ["O", 0.4653, 0.071, 0.8781], ["O", 0.0787, 0.4799, 0.3113], ["O", 0.4587, 0.4906, 0.4267], ["O", 0.776, 0.687, 0.8251], ["O", 0.1653, 0.0337, 0.5228], ["Zr", 0.3187, 0.3394, 0.6841], ["O", 0.6911, 0.75, 0.6448], ["O", 0.067, 0.535, 0.6953], ["Zr", 0.4769, 0.6633, 0.6335], ["O", 0.4366, 0.0585, 0.5628], ["Ga", 0.1589, 0.4244, 0.7425], ["O", 0.7272, 0.8051, 0.4419], ["Ga", 0.6982, 0.8316, 0.3729], ["O", 0.5478, 0.0692, 0.6553], ["O", 0.7801, 0.9008, 0.5347], ["O", 0.2082, 0.3381, 0.4923], ["Ga", 0.0473, 0.7734, 0.3563], ["H", 0.9933, 0.2086, 0.2539], ["H", 0.1476, 0.8147, 0.2046], ["H", 0.6779, 0.5745, 0.2087], ["H", 0.9534, 0.631, 0.2002], ["H", 0.3087, 0.4934, 0.9101], ["H", 0.0424, 0.6333, 0.8778], ["H", 0.5882, 0.3703, 0.8196], ["H", 0.4725, 0.0075, 0.9021]]}, "definitions": "The barrier for holes is the channel's valence edge less the insulator's, and that for electrons is the insulator's conduction edge less the channel's. By our own rule, the glass's valence edge passes over one filled level for every 20 anions, which in oxides usually puts it 0.2 to 0.7 eV under the highest, and with nitrogen can put it further. Its conduction edge passes over up to as many empty levels that are spread over fewer than ten atoms.", "run_times": ["r²SCAN and HSE06 on the channel in our DFT code, 2 runs (3 to 12 atoms): 22 to 28 s each on 16 vCPUs (AMD EPYC, Intel Xeon).", "melt, quench and vibrations of the glass with PET-MAD, 6 runs (120 atoms): 2,066 to 2,532 s each on 4 vCPUs (AMD EPYC).", "r²SCAN relaxation of the glass in our DFT code, 6 runs (120 atoms): 149 to 357 s each on 16 vCPUs (AMD EPYC, Intel Xeon).", "levels of the glass in our DFT code, once with HSE06 and twice with dielectric-dependent PBE0, 6 runs (120 atoms): 392 to 522 s each on 16 vCPUs (AMD EPYC).", "melt and quench of the film with PET-MAD, 16 runs (142 atoms): 2,165 to 2,818 s each on 4 vCPUs (AMD EPYC).", "relaxation of the sheet on the film with PET-MAD and D3, 16 runs (178 atoms): 409 to 990 s each on 4 vCPUs (AMD EPYC).", "r²SCAN+rVV10 relaxation of the stack in our DFT code, 16 runs (178 atoms): 64 to 151 s each on 16 vCPUs (AMD EPYC, Intel Xeon)."]}